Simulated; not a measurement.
{"fragment": "Ti(CH3C(CH3)O)", "formula": "TiC3H6O", "face": "C54-TiSi₂(131)", "about": "Part of a network of reactions for the thermal atomic layer deposition of TiSi2 on itself. The slab was cut from the crystal at rev-vdW-DF2's lattice (a = 4.805, b = 8.267, c = 8.541 Å), and is 7.5 Å thick, with its lowest 50% of atoms held and Si and Ti outermost. In rev-vdW-DF2 its surface energy is 10% above that of the lowest face that was tried, (111), at chemical potentials midway between those of the film's equilibria with its two neighbouring solids. In rev-vdW-DF2's tests of this slab with Cl, CO and an adatom, a finer k-mesh than the energies' moved an energy of adsorption by up to 0.01 eV (0.8%), a wider cell (where the site was the same) by 0.008 eV (0.5%), and more held layers by 0.01 eV (0.7%), where the percentages are of those energies' mean size. By rev-vdW-DF2's static energies this ending would take up more Si even at the film's Si-poor limit, so a lone fragment here binds to a face that would probably be partly covered. The film is taken to be this form of the crystal, though it may grow in another, or be amorphous.", "method": "Plane-wave PAW DFT. rev-vdW-DF2 made the structures and vibrations, from starts that learned potentials proposed, and r²SCAN+rVV10, optB88-vdW and RPBE are single points on those structures. optB88-vdW is close kin to rev-vdW-DF2, so their agreement shows little, and RPBE has no dispersion, so it binds large fragments too weakly. A star marks what is adsorbed. Each fragment is alone in its cell on a clean face, where a film that grows is crowded and rough. Energies are electronic, with no zero-point energy unless they say so. The slab is Ti24Si48, with its lowest 36 atoms held, in a cell of 1.11 nm² by 25 Å, with a dipole correction. Its k-mesh is 2×2 shifted for structures and 3×3 shifted for energies, which are extrapolated from a Gaussian smearing of 0.2 eV. Each energy had a search for lower electronic states. rev-vdW-DF2's also tested for a magnet, and the other methods have spin only where it found one. Free molecules and solids were relaxed in rev-vdW-DF2 too, in cells and meshes of their own, and each method has one cutoff for them and the slab. Atoms count as bonded within 1.22 times the sum of their covalent radii plus 0.1 Å, and hollows of different stacking aren't told apart. Wavenumbers are with the slab held still, so by the reduced mass the stretch of a bond to one of its atoms is too low, by up to about half where that atom is much the lighter.", "search": "The learned potential PET-MAD relaxed 112 starts, which were made by docking it at random sites. It then tried 96 changes to the lowest. Another learned potential relaxed 144 more starts. DFT relaxed 5 of the proposed structures.", "known_errors": ["Against 9 binding energies of H, O and small molecules on Ru, Rh and Ir, derived from measurements, the mean absolute error was 0.33 eV (29% of the mean size) in rev-vdW-DF2, 0.49 (43%) in r²SCAN+rVV10, 0.33 (29%) in optB88-vdW and 0.29 (25%) in RPBE. In rev-vdW-DF2, all of them were too strong. RPBE's error is mostly that of NH₃ and two alkanes, which it binds too weakly or not at all. In rev-vdW-DF2, 7 differences between them of over 0.2 eV (0.61 on average) were 25% off, and 100% had the right sign. So rev-vdW-DF2 missed our pass mark (0.2 eV and 25%, with differences under 50% off and 85% right in sign). Trends between faces are barely tested. No measured case had a halogen, a precursor or a large ligand, or was on Mo or a compound.", "In all 26 whole reactions that were checked against tabulated enthalpies (of metal halides, carbonyls and RuO₄), all four methods put the way from the gaseous precursor to the film too far uphill, by a mean 1.6 to 1.9 eV a molecule (47% to 57% of the mean size). Their spread doesn't show this error, and how it's shared among the steps is unknown.", "A random 75 early fragments were searched again, about three times as hard and from another seed. In rev-vdW-DF2 that found a state over 0.1 eV lower (3% of a mean formation energy) in 6 of them, by at most 0.8 eV. The larger ones among them had had about 50 to 65 starts on PET-MAD, where later ones have 112."], "formation_energy_eV": {"reaction": "Ti(solid) + 3 CH4(g) + H2O(g) → Ti(CH3C(CH3)O)* + 4 H2(g)", "rev-vdW-DF2": 0.46, "r²SCAN+rVV10": 0.54, "optB88-vdW": 0.31, "RPBE": 1.53, "range": "1.22 eV, 172% of their mean size (0.23 eV without RPBE)", "signs": "agree"}, "in_rev-vdW-DF2": {"bonded": "Ti to 3 Si and 2 Ti; O to 1 Ti", "bonds_to_the_slab_Å": {"Ti1–Si(s)": [2.52, 2.57, 2.6], "Ti1–Ti(s)": [2.74, 3.13], "O11–Ti(s)": [1.89]}, "own_bonds_Å": {"Ti1–C6": 2.1, "C2–C6": 1.51, "C6–C7": 1.51, "Ti1–O11": 2.06, "C6–O11": 1.42}, "bader_charge_e": 0.36, "bader_charges_e": {"Ti1": 1.27, "C2": 0.02, "C6": 0.17, "C7": 0.02, "O11": -1.14}, "work_function_eV": {"clean": 4.38, "with_it": 3.98}, "d_band_centre_of_the_bonded_atoms_when_clean_eV": 0.95, "moment_of_the_cell_μB": 0.37, "largest_move_of_a_slab_atom_Å": 0.25, "wavenumbers_cm-1": "42 78 100 128 171 194 198 207 226 265 374 433 478 525 792 919 936 954 1050 1174 1185 1348 1360 1411 1427 1428 1444 2888 2889 2952 2966 3007 3011", "poses_and_their_eV_above_it_on_the_structures_mesh": [["Ti to 3 Si and 2 Ti; O to 1 Ti", 0.0], ["Ti to 3 Si and 2 Ti; C to 1 Ti (×2); H to 1 Ti", 0.04], ["Ti to 3 Si and 2 Ti; O to 1 Ti", 0.08], ["Ti to 4 Si and 2 Ti; O to 1 Ti", 0.1]], "structure_Å": "Ti1 0.00 0.00 1.41; C2 0.59 -1.89 3.88; H3 0.99 -1.28 4.70; H4 1.43 -2.18 3.23; H5 0.18 -2.82 4.32; C6 -0.46 -1.12 3.13; C7 -1.66 -0.64 3.92; H8 -1.33 -0.01 4.76; H9 -2.35 -0.05 3.30; H10 -2.23 -1.49 4.33; O11 -0.87 -1.78 1.95; Si(s) 1.09 -0.98 -0.64; Si(s) -1.74 0.32 -0.49; Si(s) 0.04 2.26 0.17; Ti(s) 2.55 1.06 -0.07; Ti(s) -1.10 -2.14 0.10"}, "run_times": ["a search for a fragment's poses with the learned potential PET-MAD (83 atoms): 599 s on 16 vCPUs (AMD EPYC).", "relaxations with a learned potential, and not DFT (83 atoms): 23 s on one shared H100.", "rev-vdW-DF2 relaxation of a slab, 6 runs (72 to 83 atoms): 31 to 944 s each on 16 vCPUs (AMD EPYC, Intel Xeon).", "rev-vdW-DF2 single point on a slab, with a search for lower electronic states, 4 runs (72 to 83 atoms): 14 to 684 s each on 16 vCPUs (AMD EPYC, Intel Xeon).", "r²SCAN+rVV10 single point on a slab, with a search for lower electronic states, 2 runs (72 to 83 atoms): 104 to 668 s each on 16 vCPUs (AMD EPYC, Intel Xeon).", "optB88-vdW single point on a slab, with a search for lower electronic states, 2 runs (72 to 83 atoms): 31 to 532 s each on 16 vCPUs (AMD EPYC, Intel Xeon).", "RPBE single point on a slab, with a search for lower electronic states, 2 runs (72 to 83 atoms): 40 to 228 s each on 16 vCPUs (Intel Xeon).", "rev-vdW-DF2 force constants of an adsorbate by finite differences in the DFT code, 2 runs (83 atoms): 997 to 1,167 s each on 16 vCPUs (Intel Xeon)."]}